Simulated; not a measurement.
{"series": "Capture at the levels of v_O in wurtzite ZnO", "what_changes": "the charge", "about": "These values are gathered from the members' own records, and the series may have further members that aren't given here. A pair of members is compared in the methods that have both. The methods disagree on it if two put it in opposite orders, each by more than any stated margin, and it's otherwise too close to tell if one is within that margin. Signs are counted likewise. A percentage is null where the mean size is within the margin. Agreement between methods doesn't show that they're right.", "quantities": [{"quantity": "the level above the valence band, in eV", "methods_and_checks": ["DFT, in supercells of 120 to 224 sites, with the screened hybrid HSE06, r²SCAN with 1/ε∞ of exact exchange (DD-r²SCAN), the middle-range hybrid HISS and plain r²SCAN. Each has its own band edges and its own curves, along the line between the two charges' minima. A small v is a vacancy. HSE06's levels passed their lab check, missing 55 measured ones, mostly in Si, Ge and GaN, by 0.13 eV on average (10% of the gap), while HISS's and r²SCAN's failed it. HSE06's differences within a host missed by 0.14 eV, nearly their own mean size, its only three in oxides were about 0.4 eV too shallow, and no gate oxide or silicon nitride was checked."], "members": [{"member": "(+2/+1)", "note": "+1 is never the stable charge.", "HSE06": 1.91, "DD-r²SCAN": 2.4, "HISS": 2.55, "r²SCAN": 0.97}, {"member": "(+1/0)", "note": "+1 is never the stable charge.", "HSE06": 1.38, "DD-r²SCAN": 1.93, "HISS": 2.05, "r²SCAN": 0.41}], "agreement": {"margin": 0.03, "all methods": {"on_each_member's_sign": {"disagree": 0}, "on_each_pair's_order": {"disagree": 0}}, "DD-r²SCAN against HSE06": {"on_each_member's_sign": {"disagree": 0}, "on_each_pair's_order": {"disagree": 0}, "mean_difference": 0.52, "mean_absolute_difference_as_percent_of_the_mean_size": 31.6, "mean_absolute_difference_in_changes_between_members_as_percent_of_their_mean_size": 11.3}, "HISS against HSE06": {"on_each_member's_sign": {"disagree": 0}, "on_each_pair's_order": {"disagree": 0}, "mean_difference": 0.655, "mean_absolute_difference_as_percent_of_the_mean_size": 39.8, "mean_absolute_difference_in_changes_between_members_as_percent_of_their_mean_size": 5.7}, "r²SCAN against HSE06": {"on_each_member's_sign": {"disagree": 0}, "on_each_pair's_order": {"disagree": 0}, "mean_difference": -0.955, "mean_absolute_difference_as_percent_of_the_mean_size": 58.1, "mean_absolute_difference_in_changes_between_members_as_percent_of_their_mean_size": 5.7}}}, {"quantity": "the mean of the two charges' relaxation energies, in eV", "methods_and_checks": ["DFT, in supercells of 120 to 224 sites, with the screened hybrid HSE06, r²SCAN with 1/ε∞ of exact exchange (DD-r²SCAN), the middle-range hybrid HISS and plain r²SCAN. Each has its own band edges and its own curves, along the line between the two charges' minima. A small v is a vacancy. These missed their lab check: 20 in HSE06, mostly in GaN, were too large by 0.17 eV on average (53% of their mean), as an offset and not a factor, though changes within a host were good to 28%."], "members": [{"member": "(+2/+1)", "note": "+1 is never the stable charge. HSE06's, DD-r²SCAN's, HISS's and r²SCAN's rest on an extended curve.", "HSE06": 1.14, "DD-r²SCAN": 1.17, "HISS": 1.16, "r²SCAN": 0.98}, {"member": "(+1/0)", "note": "+1 is never the stable charge. r²SCAN's rests on an extended curve.", "HSE06": 1.09, "DD-r²SCAN": 1.17, "HISS": 1.27, "r²SCAN": 0.92}], "agreement": {"margin": 0.03, "all methods": {"on_each_member's_sign": {"disagree": 0}, "on_each_pair's_order": {"agree": 0}}, "DD-r²SCAN against HSE06": {"on_each_member's_sign": {"disagree": 0}, "on_each_pair's_order": {"agree": 0, "disagree": 0}, "mean_difference": 0.055, "mean_absolute_difference_as_percent_of_the_mean_size": 4.9, "mean_absolute_difference_in_changes_between_members_as_percent_of_their_mean_size": 100.0}, "HISS against HSE06": {"on_each_member's_sign": {"disagree": 0}, "on_each_pair's_order": {"agree": 0}, "mean_difference": 0.1, "mean_absolute_difference_as_percent_of_the_mean_size": 9.0, "mean_absolute_difference_in_changes_between_members_as_percent_of_their_mean_size": 320.0}, "r²SCAN against HSE06": {"on_each_member's_sign": {"disagree": 0}, "on_each_pair's_order": {"disagree": 0}, "mean_difference": -0.165, "mean_absolute_difference_as_percent_of_the_mean_size": 14.8, "mean_absolute_difference_in_changes_between_members_as_percent_of_their_mean_size": 20.0}}}, {"quantity": "the classical barrier to capturing an electron, in eV, where the level is in the gap and the curves give one under 2.5", "methods_and_checks": ["DFT, in supercells of 120 to 224 sites, with the screened hybrid HSE06, r²SCAN with 1/ε∞ of exact exchange (DD-r²SCAN), the middle-range hybrid HISS and plain r²SCAN. Each has its own band edges and its own curves, along the line between the two charges' minima. A small v is a vacancy. These missed their lab check: half of 16 in HSE06 were 0.12 to 2.3 eV where the measured activation energy is under 0.09, so a high one doesn't show that the real capture is slow."], "members": [{"member": "(+2/+1)", "note": "+1 is never the stable charge. HSE06's, DD-r²SCAN's, HISS's and r²SCAN's rest on an extended curve.", "HSE06": 0.04, "DD-r²SCAN": 0.0, "HISS": 0.0}, {"member": "(+1/0)", "note": "+1 is never the stable charge. HSE06's, DD-r²SCAN's and HISS's rest on an extended curve.", "HSE06": 0.0, "DD-r²SCAN": 0.02, "HISS": 0.01, "r²SCAN": 0.01}]}, {"quantity": "the classical barrier to capturing a hole, in eV, where the level is in the gap and the curves give one under 2.5", "methods_and_checks": ["DFT, in supercells of 120 to 224 sites, with the screened hybrid HSE06, r²SCAN with 1/ε∞ of exact exchange (DD-r²SCAN), the middle-range hybrid HISS and plain r²SCAN. Each has its own band edges and its own curves, along the line between the two charges' minima. A small v is a vacancy. These missed their lab check: half of 16 in HSE06 were 0.12 to 2.3 eV where the measured activation energy is under 0.09, so a high one doesn't show that the real capture is slow."], "members": [{"member": "(+2/+1)", "note": "+1 is never the stable charge.", "DD-r²SCAN": 0.29, "HISS": 0.31, "r²SCAN": 0.0}, {"member": "(+1/0)", "note": "+1 is never the stable charge. r²SCAN's rests on an extended curve.", "HSE06": 0.03, "DD-r²SCAN": 0.17, "HISS": 0.14, "r²SCAN": 0.07}]}]}